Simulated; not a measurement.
{"formula": "Ca5TiN4F2", "space_group": "Amm2", "property": "large polarons", "method": {"name": "r²SCAN, by Fröhlich's model and Feynman's solution of it, from the band masses, the Born charges and the vibrations at Γ", "program": "dft", "known_error": "In our tests on six simple semiconductors and halides, the electrons' coupling lay within 20% of the value that follows from measurements in five (listed by Devreese, arXiv:cond-mat/0004497) and was half of it in CuCl (whose measured phonon we took from memory), and holes, edges of d or f bands and compounds of Pb, Bi or Po weren't tested."}, "notes": ["Masses are in electron masses, at the polar phonons' energy from each band edge, and α is the Fröhlich coupling. The model leaves out short-range forces, which can trap a carrier whatever its α.", "Here k is in the reciprocal vectors of the cell that is given.", "The remaining notes are on the crystal's structure and ground state.", "The gap in r²SCAN is typically 20 to 30% too narrow, by our tests."], "structure": {"cell": {"a": 6.901, "b": 9.492, "c": 5.704}, "sites": [["Ca", "2a", 0, 0, 0], ["Ca", "8f", 0.2797, 0.1834, 0.4859], ["Ti", "2b", 0.5, 0, 0.0089], ["N", "4c", 0.2716, 0, 0.2116], ["N", "4e", 0.5, 0.1626, 0.8038], ["F", "4d", 0, 0.1962, 0.7547]], "relaxed_in": "r²SCAN", "starting_structure": "a calculated one from the Alexandria database"}, "values": {"electron_frohlich_coupling": 1.67, "electron_polaron_binding_meV": 109, "electron_polaron_mass_m_e": 0.99, "hole_frohlich_coupling": null, "hole_polaron_binding_meV": null, "hole_polaron_mass_m_e": null, "mean_longitudinal_polar_phonon_meV": 64}, "ground_state": {"method": "r²SCAN", "program": "dft", "energy_above_hull_meV_per_atom": 106, "magnetic_order": "none"}, "notes_on_the_results": {"notes": ["ε∞ is 4.55 and ε₀ is 11.7, and 1/ε∞ − 1/ε₀, as a mean over directions, is 0.134. The longitudinal polar modes that screen most lie between 40 and 86 meV.", "Electrons, at Γ: the conductivity mass is 0.72, and α uses ⟨√m⟩² = 0.70. Summed over the polar modes, α is 1.67, and with a mean phonon of 64 meV the length √(ħ/2mω) is 9.2 Å. The polaron is bound by 109 meV, and its mass is 0.99.", "Holes, at Γ: the conductivity mass is 4.3, and α uses ⟨√m⟩² = 5.3, over 2 bands. Summed over the polar modes, α is 4.58, and with a mean phonon of 64 meV the length √(ħ/2mω) is 3.4 Å. The polaron is bound by 314 meV, and its mass is 15. The bands' mixing, which is left out, would make the polaron heavier. By direction and band, the masses run from about 1.4 to 25 or more, so one mass stands for them only roughly. So heavy a carrier, with so short a length, may really be a small polaron, which this model doesn't describe. The conductivity mass and the polaron's mass are unsure, since they depend on how the band is interpolated and averaged between the calculated directions. The band is no ellipsoid, and by a rough estimate its warping could change the polaron's mass by over a fifth. None of these numbers for the holes counts as a value, since in some directions their band turns back short of the energy at which its mass is fitted, so that the fitted masses jump from one direction to the next, and since in r²SCAN another valley at a point near k = (0, 0.23, 0.29), or a flat stretch of the band, lies within 0.05 eV of their edge, and the model leaves that out.", "Each band within 0.12 eV of an edge is calculated out to 0.4 Å⁻¹ from it, and interpolated smoothly between the calculated directions. The conductivity mass is from the carriers' mean squared speed in those bands, by Boltzmann's weights. Their kT is set to two fifths of the phonons' energy, so that a parabolic band's current would be carried at that energy.", "For the coupling and the range of masses, a band is taken as a parabola in each direction, which understates α and the polaron's mass where it flattens further out. Where it doesn't reach the phonons' energy, the parabola is fitted where it comes nearest to that, and is rough. In the coupling, a split-off band counts by its Boltzmann factor at 300 K, or is left out if it's over 0.04 eV away and flat in some direction. A polaron's mass is the conductivity mass times the factor that Feynman's whole solution gives for the ellipsoid that best fits its band."]}, "run_times": {"this_property": ["r²SCAN DFPT Γ-point phonons, permittivity and Born charges with their ground state (12 atoms, 96 k-points, further k-points of its own for the field's response): 41 s on 16 vCPUs (Intel Xeon).", "r²SCAN single point with band energies, 4 runs (12 atoms, 48 k-points): from 6 s (bands at 4 k-points) to 9 s (bands at 56 k-points) on 4 vCPUs (AMD EPYC), summing to 29 s.", "Together these used 13 vCPU-minutes."]}}